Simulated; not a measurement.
{"formula": "Tl2UPu2S6", "space_group": "C2/m", "property": "relaxed structure and formation energy", "method": {"name": "r²SCAN+rVV10", "program": "dft", "known_error": "On compounds of Pa to Cm in our tests, with or without rVV10, it missed over 50 measured formation enthalpies by 0.07 to 0.08 eV per atom and 147 volumes by 2.2% on average."}, "notes": ["A learned potential took the relaxation's first steps, and DFT finished it. No distortion of lower symmetry was looked for, except any that an order of spins or orbitals brings, so the crystal may be unstable against one.", "The values with spin–orbit coupling rest on a further run, with no atom moved and the spins started along c. All the others leave it out. With Pa to Cm we haven't tested the coupling's effect on the formation energy against measurement, and it can differ much between functionals and between programs.", "The hull is built from a list of measured and predicted phases of these elements, in the same method. Most of those were relaxed by a learned potential and then loosely by DFT, which in a few left the potential's cell as it was.", "In our tests the cohesive energies of Th to Cm missed by up to 1 eV per atom.", "Without spin–orbit coupling, which lowers free atoms of Tl, Pb, Bi and Po, the cohesive energy is too high.", "The density takes Pu's mass number as 244.", "A label such as S1 counts that element's sites, in the structure's order.", "Our list of phases has no other structure of this formula, so none was compared.", "A partly filled 5f shell has several states in r²SCAN, and a calculation can end in one that is up to 0.1 eV per atom above the lowest, with another gap and another ranking of the magnetic orders.", "The moments on uranium and plutonium are the spins alone, without the orbital moment, which opposes the spin and is usually as large or larger. The real moments on uranium and plutonium, and their order, may be quite different, or they may vanish. With five 5f electrons plutonium's real moment is about 1 μB at most, and with six it is zero, so a larger spin here doesn't mean a larger real moment.", "Uranium and plutonium have no stable isotopes, so this crystal is radioactive.", "r²SCAN+rVV10 can choose the wrong magnetic order, or give one to a crystal that really has none."], "caution": "Some of these results are doubtful; see the notes after them.", "structure": {"cell": {"a": 7.074, "b": 12.232, "c": 7.709, "beta": 108}, "sites": [["Tl", "4g", 0, 0.1699, 0], ["U", "2c", 0, 0, 0.5], ["Pu", "4h", 0, 0.3353, 0.5], ["S", "4i", 0.2572, 0, 0.2992], ["S", "8j", 0.2278, 0.1627, 0.6957]], "relaxed_in": "r²SCAN+rVV10", "before_relaxation": {"source": "a calculated one from the Alexandria database", "space_group": "C2/m", "cell": {"a": 7.01, "b": 12.113, "c": 7.868, "beta": 107.55}, "sites": [["Tl", "4g", 0, 0.1689, 0], ["U", "2c", 0, 0, 0.5], ["Pu", "4h", 0, 0.3339, 0.5], ["S", "4i", 0.2563, 0, 0.3072], ["S", "8j", 0.2257, 0.1628, 0.6906]]}}, "values": {"formation_energy_eV_per_atom": -1.562, "energy_above_hull_meV_per_atom": 56, "cohesive_energy_eV_per_atom": 4.89, "band_gap_eV": 0.24, "gap_is_direct": false, "least_direct_gap_eV": 0.36, "density_g_per_cm3": 6.95, "volume_Å3_per_atom": 28.84, "magnetic_order": "ferromagnetic", "kind_of_order_is_decided_in_this_method": true, "net_moment_μB_per_formula_unit": 12.0, "formation_energy_with_spin_orbit_eV_per_atom": -1.525, "band_gap_with_spin_orbit_eV": 0.19, "dimensions_of_bonding": 3, "is_polar": false, "nearest_neighbours_Å": {"U–S": 2.71, "Pu–S": 2.79, "Tl–S": 3.22}, "neighbours": {"Tl": "6 S (2 at 3.22, 2 at 3.23 and 2 at 3.26 Å) [TlS₆ octahedron, angles 76 to 103°]", "U": "6 S (4 at 2.71 and 2 at 2.73 Å) [US₆ octahedron, angles 85 to 95°]", "Pu": "6 S (4 at 2.79 and 2 at 2.80 Å) [PuS₆ octahedron, angles 82 to 96°]", "S1": "1 U at 2.73 Å, 2 Pu at 2.79 Å and 2 Tl at 3.22 Å", "S2": "1 U at 2.71 Å, 2 Pu at 2.79 and 2.80 Å and 2 Tl at 3.23 and 3.26 Å"}, "lowest_mixture_of_other_formulas": [{"formula": "Tl4US4", "space_group": "C2/m", "share_of_atoms": 0.409, "formation_energy_eV_per_atom": -0.938, "structure_is_from": "Alexandria"}, {"formula": "UPu2S5", "space_group": "Pnma", "share_of_atoms": 0.364, "formation_energy_eV_per_atom": -2.047, "structure_is_from": "the Materials Project"}, {"formula": "Pu2S3", "space_group": "Pnma", "share_of_atoms": 0.227, "formation_energy_eV_per_atom": -2.157, "structure_is_by_analogy": true}], "energy_above_that_mixture_meV_per_atom": 56}, "notes_on_the_results": {"notes": ["Through its 6 S, Tl shares edges with 3 Tl, 2 U and 4 Pu, and corners with 2 U and 4 Pu. Through its 6 S, U shares edges with 4 Tl and 6 Pu, and corners with 4 Tl. Through its 6 S, Pu shares edges with 4 Tl, 3 U and 3 Pu, and corners with 4 Tl.", "The formation energy is relative to hcp Tl, α-U, distorted δ-Pu (not its usual form, antiferromagnetic in r²SCAN+rVV10, unlike the real metal) and orthorhombic S₈.", "The gap depends on the magnetic order: on the k-points of the final runs in r²SCAN+rVV10, an order with opposed spins at +1.5 meV per U or Pu atom has a gap about 0.5 eV wider than the given order's.", "The band gap is indirect, from a point near k = (0.36, 1, −0.1) to a point near k = (0, 0.64, 0). Both edges of the gap belong to the majority spin. The least direct gap within one spin lies at a point near k = (0.34, 0.92, −0.22). r²SCAN puts the filled 5f levels of uranium and plutonium too high and the empty ones too low, so the real gap may be much wider than r²SCAN's. Here k is in the reciprocal axes of the conventional cell.", "Spin–orbit coupling changes the gap by at most a third, and on average narrows the direct gaps by under a third of the least one, so the bands are taken not to be inverted by it."]}, "run_times": {"relaxation_and_ground_state": ["The learned potential PET-OMat, first guess at the structure, which DFT may not use (11 atoms): 10 s on 4 vCPUs (AMD EPYC).", "r²SCAN+rVV10 single point, 5 runs (11 atoms, spin-polarised): from 98 s (36 k-points, light settings) to 7.3 min (32 k-points) on 4 vCPUs (Intel Xeon), summing to 18 min.", "r²SCAN+rVV10 single point, 11 runs (spin-polarised): from 38 s (22 atoms, 20 k-points, light settings) to 42 min (22 atoms, 72 k-points) on 16 vCPUs, summing to 62 min.", "r²SCAN+rVV10 relaxation, with its SCF unconverged, 3 runs (spin-polarised): from 61 s (11 atoms, 63 k-points) to 8.7 min (22 atoms, 90 k-points) on 16 vCPUs, summing to 16 min.", "r²SCAN+rVV10 relaxation, 4 runs (11 atoms, spin-polarised): from 2.5 min (63 k-points, 7 steps) to 14 min (63 k-points, 9 steps) on 16 vCPUs, summing to 26 min.", "r²SCAN+rVV10 relaxation, 3 runs (22 atoms, spin-polarised): from 16 min (72 k-points, 2 steps) to 18 min (32 k-points, 8 steps) on 32 vCPUs, summing to 51 min.", "r²SCAN+rVV10 single point with band energies, 4 runs (11 atoms, spin-polarised): from 89 s (135 k-points, bands at 137 k-points) to 2.9 min (135 k-points, bands at 39 k-points) on 16 vCPUs, summing to 8.2 min.", "r²SCAN+rVV10+SOC single point with band energies, 2 runs (11 atoms, 36 k-points): 6.3 min (bands at 19 k-points) and 12 min (with a search for the band edges over many further k-points) on 16 vCPUs (Intel Xeon).", "Together these used 63 vCPU-hours."]}}